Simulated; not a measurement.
{"formula": "Cr2TiS4", "space_group": "Cm", "property": "altermagnetism and spin splitting", "method": {"name": "r²SCAN", "program": "dft", "known_error": "Its classing of a given order agreed with a second analysis for all 137 antiferromagnets in our tests, so it is as sure as the calculated order and structure."}, "notes": ["These values belong to the calculated collinear order, which may well not be the real one, and another order would have others.", "The remaining notes are on the crystal's structure and ground state.", "r²SCAN can choose the wrong magnetic order, or give one to a crystal that really has none."], "caution": "The crystal's structure or ground state is in some doubt; see the notes after the results.", "values": {"is_altermagnet": false, "largest_spin_moment_within_a_sphere_μB": 3.19}, "structure": {"cell": {"a": 12.851, "b": 3.465, "c": 5.984, "beta": 116.51}, "sites": [["Cr", "2a", 0, 0, 0], ["Cr", "2a", 0.26, 0, 0.2762], ["Ti", "2a", 0.5201, 0, 0.5558], ["S", "2a", 0.1367, 0, 0.8288], ["S", "2a", 0.3824, 0, 0.7342], ["S", "2a", 0.6244, 0, 0.2954], ["S", "2a", 0.892, 0, 0.2481]], "relaxed_in": "r²SCAN", "starting_structure": "a calculated one from the Materials Project"}, "ground_state": {"method": "r²SCAN", "program": "dft", "energy_above_hull_meV_per_atom": 21, "magnetic_order": "antiferromagnetic"}, "notes_on_the_results": {"notes": ["In the calculated order, spins are opposed in all of the Cr1–Cr2 pairs at 2.99 Å and in all of the Cr2–Ti pairs at 3.00 Å. An element's sites are numbered as they come in the structure. The real crystal's pattern can be another.", "It isn't an altermagnet, since a translation takes one spin's atoms to the other's, which makes the two spins' bands the same at every k-point. None of the orders that were searched is one.", "The remaining notes are on the crystal's structure and ground state.", "Another structure of this formula, one from the Materials Project in space group C2/m, lies 10 meV per atom below the crystal.", "Calculated moments can open a gap as narrow as this crystal's in one that is really a metal, as r²SCAN's do in TaSe₂, though a real gap may also be wider."]}}